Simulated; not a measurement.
{"material": "amorphous SiO₂/largely crystalline HfO₂ with an oxide layer of 75% Y and 25% Tl", "family": "dipole layers between amorphous silica and largely crystalline hafnia", "design": {"dopant": "Tl", "codopant": "Y", "share": 75}, "added_cations_1e14_per_cm2": {"Tl": 1.81, "Y": 5.44}, "method": "Learned potentials made this structure. NEP89 quenched the two films, and PET-MAD relaxed them, and then, with every mass set to 25 u, melted the middle of the stack at 5000 K, held it at 3200 K for 4.5 ps, cooled it to 1400 K in 9 ps and then to 100 K, and relaxed it. r²SCAN at 500 eV (PAW, Γ point, dipole correction) then relaxed it for up to 12 steps, towards 0.12 eV/Å. Atoms tagged 0 stayed where the potentials put them, and those tagged 2 moved as one body. The undoped stacks' and crystalline oxides' values were calculated beforehand in the DFT code, with the same PAW files. A threshold shift is the vacuum step of a blank, which is the same stack with a layer of HfO₂, less this stack's.", "check_against_measurements": "This method missed its check: for six elements, differences between mean shifts were 0.32 V off, where 0.25 was allowed and predicting no change gives 0.44. That supports a large change's direction, and not its size. The other quantities are unchecked. No measured shift was compared for Tl. Measured with Y alone, in other stacks: −0.14 V for 0.1 nm of its oxide, and −0.22 V for 0.7 nm (Zheng et al., IEEE Transactions on Electron Devices, 2022).", "limits": "There is no silicon channel, gate metal or fixed charge, and the layer was put at the interface by hand. The potentials have no explicit long-range electrostatics. PET-MAD's energies favour large dipoles more than r²SCAN's do, so it probably exaggerates differences between layers. The slab's free faces can set its gap. The melt's height is fixed by an assumed volume for each oxide, which the added thickness mostly repeats.", "note": "This is one small glass. Its step scatters from glass to glass by 0.6 to 1.2 V, depending on the layer, so only the mean of many is a prediction. A state's shares are as the DFT code divides it among the atoms, and another division would give other shares.", "zero_of_the_shifts": "The blank only adds HfO₂ to HfO₂, which should shift nothing, yet its vacuum step lies 0.26 ± 0.05 V from that of the stack with no layer, for an unknown cause. So the zero of these shifts is unsure by about that much, and those from the blank were mostly more negative than the measured ones.", "threshold_shift_of_all_cells_V": {"mean": -0.614, "standard_error": 0.071, "cells": 126, "mean_from_the_stack_with_no_layer": -0.345}, "r2SCAN": {"vacuum_step_hafnia_less_silica_eV": -2.406, "slab_gap_eV": 1.693, "highest_filled_state_shares": {"O": 0.94, "Si": 0.06, "Hf": 0.0, "Y": 0.0, "Tl": 0.0}, "lowest_empty_state_shares": {"O": 0.44, "Si": 0.0, "Hf": 0.54, "Y": 0.02, "Tl": 0.0}, "threshold_shift_V": 0.51, "largest_force_left_eV_per_angstrom": 0.076, "dopants": {"Tl": {"effective_coordination_number": 4.47, "oxygen_bond_angstrom": 2.808, "share_of_its_oxygens_on_Si": 1.0, "share_of_its_oxygens_on_Hf": 0.0}, "Y": {"effective_coordination_number": 5.42, "oxygen_bond_angstrom": 2.271, "share_of_its_oxygens_on_Si": 0.41, "share_of_its_oxygens_on_Hf": 0.72}}, "Si_O_Si_bridges": 40, "oxygens_on_one_Si": 16, "O_O_bonds": 0}, "structure_from_the_learned_potentials": {"cell_angstrom": [10.5, 10.5, 29.0], "elements": "O O O O Si Si O Si Si Si Si O O Si O O O O Si O O O Si O O O Si Si O Si Si Si Si O O O O Si O O O Si O Si O O O O Si O O O O O O Si Si O Si O O O O O Si O O O O Si O O Hf O O O O O O O O O O O O O O Hf O Hf O Hf O O Hf O O O O O Hf Hf O Hf O O O O O Hf O Hf Hf Hf O Hf O Hf O Hf O O O O O O Hf Hf Hf O Hf O O O Hf Hf Hf O O O O Hf Hf O O O Y Y O O Tl O Y Tl O O O O Y Y O Y", "tags": "111001101011111101001001001001000101011101111011100000110100111010100101112111121122211222112212121121212222222112221212121211122212112121121112111111111111111111", "positions_angstrom": [[0.034, 0.337, 14.142], [10.184, 5.632, 12.79], [9.833, 1.404, 9.9], [1.158, 9.436, 7.133], [10.282, 9.322, 7.94], [6.5, 0.208, 15.009], [4.087, 8.934, 13.015], [3.871, 9.848, 6.448], [9.906, 0.509, 12.712], [7.702, 5.45, 6.399], [3.526, 0.339, 9.275], [3.411, 2.864, 14.16], [1.315, 5.923, 10.725], [6.705, 4.888, 15.198], [2.455, 8.403, 15.403], [6.678, 0.436, 13.411], [6.388, 6.367, 6.2], [1.367, 7.641, 12.697], [8.786, 3.986, 8.792], [4.925, 8.612, 6.278], [10.213, 4.621, 9.124], [4.45, 1.598, 8.769], [5.206, 7.167, 6.961], [0.733, 0.178, 11.757], [5.641, 7.363, 8.526], [8.546, 9.056, 5.36], [2.252, 4.047, 14.301], [4.771, 2.083, 7.256], [7.656, 3.997, 5.665], [1.256, 4.568, 9.787], [1.164, 9.407, 5.522], [3.706, 4.853, 7.856], [9.131, 0.048, 5.763], [4.725, 5.051, 9.143], [3.899, 6.18, 6.92], [8.14, 3.396, 10.183], [9.299, 10.493, 7.392], [8.634, 1.992, 10.811], [4.409, 7.416, 10.77], [2.263, 5.113, 13.11], [9.624, 7.906, 7.479], [0.596, 0.424, 10.136], [1.538, 3.252, 10.585], [7.22, 10.334, 12.028], [4.031, 10.094, 10.623], [0.422, 7.996, 5.114], [1.999, 0.818, 9.507], [6.564, 5.921, 10.755], [5.372, 6.422, 9.836], [3.931, 3.467, 7.024], [6.352, 2.299, 7.124], [4.395, 0.877, 6.213], [0.125, 0.099, 5.056], [2.744, 9.601, 5.263], [8.779, 9.893, 12.299], [3.666, 1.708, 15.301], [9.46, 7.758, 5.843], [5.321, 5.773, 15.309], [7.792, 2.586, 6.47], [8.871, 6.288, 5.623], [7.754, 0.908, 15.791], [7.32, 1.029, 10.91], [7.872, 5.76, 15.929], [8.246, 1.367, 5.48], [4.673, 8.839, 11.501], [8.867, 2.793, 7.681], [9.27, 1.982, 12.34], [2.251, 5.004, 8.555], [7.91, 5.144, 8.005], [1.158, 6.099, 12.318], [3.472, 9.816, 8.036], [0.085, 9.498, 9.503], [7.761, 2.388, 17.285], [3.958, 8.94, 17.529], [1.441, 9.491, 23.941], [6.866, 2.487, 20.349], [0.099, 9.806, 16.572], [4.803, 3.844, 18.682], [5.433, 6.374, 19.631], [6.683, 5.993, 23.944], [2.602, 9.092, 20.255], [6.347, 9.181, 15.482], [1.755, 7.741, 22.124], [9.498, 9.496, 23.892], [9.495, 6.0, 23.899], [10.389, 5.845, 16.343], [7.645, 4.234, 18.363], [5.536, 0.744, 23.513], [4.286, 4.251, 21.931], [8.127, 5.997, 22.422], [7.788, 9.54, 20.345], [6.961, 7.703, 19.91], [4.285, 0.744, 21.926], [7.011, 4.246, 22.128], [3.305, 2.31, 18.664], [7.01, 0.745, 22.128], [3.734, 6.342, 17.488], [4.241, 6.003, 23.889], [0.022, 5.823, 18.975], [2.209, 2.539, 20.331], [5.539, 4.245, 23.516], [6.199, 0.508, 20.004], [7.009, 7.745, 22.131], [6.355, 4.407, 19.949], [1.758, 0.744, 22.124], [9.538, 0.745, 21.938], [9.497, 2.495, 23.893], [6.684, 9.495, 23.944], [1.756, 4.247, 22.118], [2.873, 9.493, 22.408], [4.242, 9.496, 23.881], [2.035, 9.516, 17.006], [3.828, 7.802, 19.246], [0.293, 0.743, 23.519], [9.537, 4.247, 21.939], [5.535, 7.744, 23.517], [7.332, 4.408, 13.832], [0.294, 4.244, 23.52], [1.63, 7.803, 18.093], [0.291, 7.742, 23.522], [0.851, 3.312, 14.606], [1.44, 5.99, 23.942], [9.526, 1.354, 17.99], [1.44, 2.497, 23.935], [3.63, 2.621, 16.656], [5.422, 8.988, 19.73], [8.837, 5.761, 17.72], [2.876, 5.995, 22.411], [8.126, 9.495, 22.42], [4.243, 2.496, 23.88], [1.034, 4.332, 20.056], [6.684, 2.495, 23.94], [2.463, 0.625, 15.414], [8.133, 7.582, 18.213], [8.128, 2.495, 22.419], [1.611, 5.918, 17.318], [2.875, 2.496, 22.406], [1.977, 4.155, 18.255], [1.74, 1.013, 18.074], [9.538, 7.742, 21.938], [2.38, 6.113, 20.292], [4.398, 4.574, 16.785], [0.332, 1.116, 19.574], [4.285, 7.743, 21.928], [6.228, 3.64, 16.199], [10.173, 2.95, 19.856], [4.586, 7.942, 15.612], [0.218, 1.541, 15.966], [7.059, 0.683, 18.251], [6.306, 9.118, 11.521], [8.765, 6.978, 10.772], [9.184, 3.197, 16.209], [1.978, 9.402, 13.506], [5.662, 3.842, 11.769], [2.63, 4.916, 15.684], [5.086, 0.997, 15.263], [10.273, 9.714, 19.427], [7.862, 5.888, 20.355], [8.749, 9.757, 17.71], [0.693, 7.878, 20.11], [4.495, 0.972, 19.182], [9.492, 4.65, 14.495]]}, "structure_after_r2SCAN": {"cell_angstrom": [10.5, 10.5, 29.0], "elements": "O O O O Si Si O Si Si Si Si O O Si O O O O Si O O O Si O O O Si Si O Si Si Si Si O O O O Si O O O Si O Si O O O O Si O O O O O O Si Si O Si O O O O O Si O O O O Si O O Hf O O O O O O O O O O O O O O Hf O Hf O Hf O O Hf O O O O O Hf Hf O Hf O O O O O Hf O Hf Hf Hf O Hf O Hf O Hf O O O O O O Hf Hf Hf O Hf O O O Hf Hf Hf O O O O Hf Hf O O O Y Y O O Tl O Y Tl O O O O Y Y O Y", "tags": "111001101011111101001001001001000101011101111011100000110100111010100101112111121122211222112212121121212222222112221212121211122212112121121112111111111111111111", "positions_angstrom": [[-0.048, 0.441, 14.105], [10.115, 5.862, 12.761], [9.791, 1.438, 9.86], [1.158, 9.436, 7.133], [10.282, 9.322, 7.94], [6.363, 0.357, 14.931], [4.062, 8.944, 13.037], [3.871, 9.848, 6.448], [9.825, 0.571, 12.672], [7.702, 5.45, 6.399], [3.508, 0.348, 9.267], [3.281, 3.051, 14.122], [1.249, 6.003, 10.663], [6.552, 5.081, 15.143], [2.282, 8.584, 15.319], [6.587, 0.518, 13.335], [6.388, 6.367, 6.2], [1.345, 7.81, 12.552], [8.786, 3.986, 8.792], [4.925, 8.612, 6.278], [10.2, 4.621, 9.136], [4.45, 1.598, 8.769], [5.206, 7.167, 6.961], [0.662, 0.26, 11.73], [5.641, 7.363, 8.526], [8.546, 9.056, 5.36], [2.107, 4.216, 14.243], [4.771, 2.083, 7.256], [7.656, 3.997, 5.665], [1.247, 4.584, 9.799], [1.164, 9.407, 5.522], [3.706, 4.853, 7.856], [9.131, 0.048, 5.763], [4.718, 5.06, 9.151], [3.899, 6.18, 6.92], [8.072, 3.406, 10.148], [9.299, 10.493, 7.392], [8.566, 1.996, 10.747], [4.37, 7.426, 10.77], [2.179, 5.303, 13.079], [9.624, 7.906, 7.479], [0.568, 0.479, 10.099], [1.511, 3.31, 10.646], [7.163, 10.362, 11.985], [3.974, 10.102, 10.645], [0.422, 7.996, 5.114], [1.986, 0.846, 9.491], [6.535, 5.958, 10.766], [5.347, 6.44, 9.837], [3.931, 3.467, 7.024], [6.352, 2.299, 7.124], [4.395, 0.877, 6.213], [0.125, 0.099, 5.056], [2.744, 9.601, 5.263], [8.713, 9.925, 12.297], [3.541, 1.888, 15.246], [9.46, 7.758, 5.843], [5.152, 5.943, 15.239], [7.792, 2.586, 6.47], [8.871, 6.288, 5.623], [7.589, 1.073, 15.743], [7.272, 1.003, 10.817], [7.682, 5.961, 15.92], [8.246, 1.367, 5.48], [4.634, 8.845, 11.504], [8.867, 2.793, 7.681], [9.157, 2.017, 12.288], [2.251, 5.004, 8.555], [7.91, 5.144, 8.005], [1.094, 6.257, 12.237], [3.472, 9.816, 8.036], [0.074, 9.529, 9.505], [7.605, 2.596, 17.187], [3.789, 9.111, 17.44], [1.206, 9.678, 23.92], [6.664, 2.684, 20.356], [-0.068, 9.987, 16.558], [4.638, 4.031, 18.632], [5.233, 6.57, 19.581], [6.448, 6.18, 23.923], [2.402, 9.261, 20.22], [6.202, 9.349, 15.455], [1.52, 7.928, 22.103], [9.264, 9.683, 23.87], [9.26, 6.187, 23.878], [10.218, 6.034, 16.308], [7.486, 4.417, 18.328], [5.301, 0.93, 23.492], [4.051, 4.437, 21.91], [7.893, 6.184, 22.401], [7.574, 9.723, 20.33], [6.765, 7.897, 19.874], [4.051, 0.93, 21.905], [6.776, 4.432, 22.107], [3.135, 2.499, 18.621], [6.775, 0.932, 22.107], [3.555, 6.502, 17.448], [4.007, 6.19, 23.868], [-0.15, 6.002, 18.933], [2.061, 2.738, 20.3], [5.305, 4.432, 23.495], [6.023, 0.703, 19.956], [6.775, 7.932, 22.11], [6.175, 4.593, 19.894], [1.524, 0.93, 22.103], [9.303, 0.932, 21.917], [9.262, 2.682, 23.872], [6.45, 9.682, 23.923], [1.521, 4.434, 22.097], [2.639, 9.68, 22.387], [4.008, 9.683, 23.86], [1.874, 9.692, 16.914], [3.642, 8.0, 19.168], [0.058, 0.93, 23.498], [9.302, 4.434, 21.918], [5.3, 7.931, 23.496], [7.221, 4.616, 13.794], [0.059, 4.431, 23.499], [1.478, 7.982, 18.051], [0.056, 7.929, 23.501], [0.697, 3.499, 14.536], [1.205, 6.177, 23.921], [9.373, 1.552, 17.896], [1.205, 2.684, 23.914], [3.518, 2.78, 16.614], [5.228, 9.184, 19.663], [8.665, 5.961, 17.68], [2.641, 6.182, 22.39], [7.891, 9.682, 22.399], [4.008, 2.682, 23.859], [0.86, 4.506, 20.012], [6.449, 2.681, 23.919], [2.341, 0.804, 15.365], [7.972, 7.782, 18.194], [7.893, 2.681, 22.398], [1.444, 6.088, 17.274], [2.64, 2.683, 22.385], [1.798, 4.319, 18.21], [1.592, 1.2, 18.003], [9.303, 7.929, 21.917], [2.157, 6.282, 20.286], [4.235, 4.758, 16.727], [0.145, 1.3, 19.453], [4.05, 7.93, 21.907], [6.081, 3.829, 16.144], [9.998, 3.123, 19.848], [4.431, 8.119, 15.475], [0.069, 1.719, 15.871], [6.914, 0.923, 18.238], [6.262, 9.122, 11.516], [8.745, 7.027, 10.606], [9.038, 3.387, 16.14], [1.93, 9.553, 13.38], [5.576, 3.844, 11.646], [2.46, 5.071, 15.649], [4.956, 1.172, 15.138], [10.059, 9.909, 19.389], [7.649, 6.085, 20.334], [8.553, 9.953, 17.621], [0.497, 8.069, 20.054], [4.317, 1.168, 19.156], [9.354, 4.89, 14.438]]}, "run_times": ["melt and quench of 2 cells with the learned potential PET-MAD, 64 runs (162 atoms): 1,993 to 5,493 s each on 4 vCPUs (AMD EPYC, Intel Xeon).", "r²SCAN relaxation, 126 runs (162 atoms): 98 to 1,571 s each on 16 vCPUs (AMD EPYC, Intel Xeon).", "HSE06 single point, 3 runs (162 atoms): 834 to 1,563 s each on 16 vCPUs (Intel Xeon)."]}